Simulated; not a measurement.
{"formula": "Hf3Pd4Bi2Sb2", "space_group": "I-42m", "property": "orbital make-up of the electronic states", "method": {"name": "r²SCAN, with Löwdin's projections of the states", "program": "our DFT code", "known_error": "In our tests on 61 crystals, our DFT code and VASP agreed within 0.05 eV on a centre and 1 point on a share nine times in ten, but another choice of orbitals often changes a share by 10 to 60% of itself, and typically moves a centre by 0.1 eV, or by 0.3 for an early metal's d and 0.7 for a metal's p."}, "notes": ["Our DFT code projects the states on free atoms' orbitals, made orthogonal by Löwdin's method, and our own script averages over energy, so counts and shares are approximate.", "A shell's centre is the mean energy of the middle 80% of its filled states, over all its element's atoms, and its marks are the means around their 10% and 90% points. Its count includes its share of the bonds, so a formally empty shell has one too.", "Energies are from the valence-band top, and states are counted down to −12 eV, or −17 for Hf 5d, Bi 6s, Bi 6p, Sb 5s and Sb 5p. A shell may have gaps between its marks, so its centre is a mean and needn't be a level. Weight in a distant band can pull a mark far out, and the centre too.", "The shares of the highest filled and the lowest empty state are means over any states that are degenerate with them. Those within 0.3 eV can differ, since a flatter band nearby can outweigh that state.", "The rest of the states lies in shells that aren't named, such as most elements' outer s, or in no orbital, as between the atoms. Most metals' empty p shells aren't projected on, so their neighbours' counts and shares take in part of that weight.", "These states are calculated without spin–orbit coupling, which would split Bi 6p, Hf 5d and Sb 5p.", "The remaining notes are on the crystal's structure and ground state.", "Without spin–orbit coupling, the gap in r²SCAN of a compound of Pb, Bi or Po can be far wider than the real one, as it is in PbTe and Bi₂Te₃."], "structure": {"cell": {"a": 6.366, "c": 12.676}, "sites": [["Hf", "2a", 0, 0, 0], ["Hf", "4d", 0, 0.5, 0.25], ["Pd", "8i", 0.2375, 0.2375, 0.1334], ["Bi", "4c", 0, 0.5, 0], ["Sb", "4e", 0, 0, 0.2608]], "relaxed_in": "r²SCAN", "starting_structure": "a calculated one from the Open Quantum Materials Database"}, "values": {"filled_shells": {"Hf 5d": {"electrons_per_atom": 2.9, "centre_eV": -2.66, "lower_mark_eV": -6.6, "upper_mark_eV": -0.6}, "Pd 4d": {"electrons_per_atom": 9.2, "centre_eV": -4.04, "lower_mark_eV": -5.2, "upper_mark_eV": -2.5}, "Bi 6s": {"electrons_per_atom": 1.7, "centre_eV": -11.32, "lower_mark_eV": -11.7, "upper_mark_eV": -7.2}, "Bi 6p": {"electrons_per_atom": 3.6, "centre_eV": -2.77, "lower_mark_eV": -5.4, "upper_mark_eV": -0.8}, "Sb 5s": {"electrons_per_atom": 1.5, "centre_eV": -10.04, "lower_mark_eV": -10.6, "upper_mark_eV": -5.0}, "Sb 5p": {"electrons_per_atom": 3.6, "centre_eV": -3.41, "lower_mark_eV": -5.7, "upper_mark_eV": -1.0}}, "shares_within_0.3_eV_of_the_valence_band_top_percent": {"Hf 5d": 55, "Bi 6p": 29, "Pd 4d": 5, "Sb 5p": 4, "the rest": 7}, "shares_within_0.3_eV_of_the_conduction_band_bottom_percent": {"Hf 5d": 42, "Pd 4d": 20, "Sb 5p": 13, "Bi 6s": 7, "Bi 6p": 3, "Sb 5s": 2, "the rest": 13}, "shares_of_the_highest_filled_state_percent": {"Bi 6p": 48, "Hf 5d": 40, "Pd 4d": 5, "the rest": 7}, "shares_of_the_lowest_empty_state_percent": {"Hf 5d": 39, "Pd 4d": 22, "Sb 5p": 12, "Bi 6s": 9, "Sb 5s": 2, "the rest": 16}}, "ground_state": {"method": "r²SCAN", "program": "our DFT code", "energy_above_hull_meV_per_atom": 0, "magnetic_order": "none"}, "run_times": {"this_property": ["Our DFT code, r²SCAN single point with density of states (11 atoms, 5×5×5 k-mesh, 10×10×10 k-mesh for the density of states): 48 s on 16 vCPUs (AMD EPYC)."]}}